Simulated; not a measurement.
{"formula": "Nd2Be2SiO7", "space_group": "P-42_1m", "property": "infrared spectrum", "method": {"name": "r²SCAN, from the harmonic vibrations at Γ and the Born charges", "program": "our DFT code", "known_error": "In our tests of r²SCAN on 200 measured infrared and Raman lines of 41 crystals, half of the frequencies were within 1.6% and nine in ten within 7%, soft ones worst, but no intensity was compared with a measurement; none of those tests used our PAW files with 4f in the core."}, "notes": ["By symmetry, the optical modes are 10A1 + 7B1, seen in Raman spectra alone; 10B2 + 18E, seen in both Raman and infrared spectra; and 6A2, seen in neither.", "Only a few kinds of bond are examined in naming a mode's motion, so it may also stretch others.", "The lines are at their harmonic, transverse frequencies. Stability away from Γ wasn't calculated. Intensities are areas, averaged over directions and for a mole of the formula as it's written. A relative one has the largest as 100, and is null where symmetry forbids the line. Brackets give the direction of the field that is absorbed. Only the main shares of the kinetic energy are given.", "The remaining notes are on the crystal's structure and ground state.", "Nd is calculated as trivalent, with its 4f electrons held in the core, so their moment and levels are left out. Its PAW file is pslibrary's, regenerated with an added f projector that was set by agreement with VASP.", "The gap in r²SCAN is usually too narrow, but the 4f levels that are left out, above all Pr's and Tb's, can really lie inside a wide gap, and make the real one narrower still."], "caution": "Some of these results are doubtful; see the notes after them.", "structure": {"cell": {"a": 7.471, "c": 4.872}, "sites": [["Nd", "4e", 0.1604, 0.6604, 0.494], ["Be", "4e", 0.365, 0.865, 0.0359], ["Si", "2a", 0, 0, 0], ["O", "2c", 0, 0.5, 0.8312], ["O", "4e", 0.3592, 0.8592, 0.7128], ["O", "8f", 0.0766, 0.1641, 0.8103]], "relaxed_in": "r²SCAN", "starting_structure": "a measured one from the Crystallography Open Database"}, "values": {"infrared_active_lines": 28, "strongest_line_cm-1": 937, "its_intensity_km_per_mol": 1978, "total_intensity_km_per_mol": 9923, "highest_polar_longitudinal_frequency_cm-1": 1075, "lines": [{"frequency_cm-1": 99, "symmetry": "E (⊥ c)", "relative_intensity": 0, "raman_active": true, "kinetic_energy": "Nd 87%"}, {"frequency_cm-1": 99, "symmetry": "B1", "relative_intensity": null, "raman_active": true, "kinetic_energy": "Nd 95%"}, {"frequency_cm-1": 120, "symmetry": "A1", "relative_intensity": null, "raman_active": true, "kinetic_energy": "Nd 98%"}, {"frequency_cm-1": 146, "symmetry": "A2", "relative_intensity": null, "raman_active": false, "kinetic_energy": "Nd 94%"}, {"frequency_cm-1": 159, "symmetry": "E (⊥ c)", "relative_intensity": 0, "raman_active": true, "kinetic_energy": "Nd 89%"}, {"frequency_cm-1": 160, "symmetry": "A1", "relative_intensity": null, "raman_active": true, "kinetic_energy": "Nd 86%"}, {"frequency_cm-1": 193, "symmetry": "E (⊥ c)", "relative_intensity": 28, "raman_active": true, "kinetic_energy": "O 51%, Nd 28%, Si 16%"}, {"frequency_cm-1": 218, "symmetry": "B2 (∥ c)", "relative_intensity": 14, "raman_active": true, "kinetic_energy": "Nd 62%, O 30%"}, {"frequency_cm-1": 234, "symmetry": "B1", "relative_intensity": null, "raman_active": true, "kinetic_energy": "O 65%, Si 33%"}, {"frequency_cm-1": 239, "symmetry": "B2 (∥ c)", "relative_intensity": 13, "raman_active": true, "kinetic_energy": "Nd 65%, O 27%"}, {"frequency_cm-1": 240, "symmetry": "E (⊥ c)", "relative_intensity": 3, "raman_active": true, "kinetic_energy": "O 59%, Nd 23%"}, {"frequency_cm-1": 249, "symmetry": "A2", "relative_intensity": null, "raman_active": false, "kinetic_energy": "O 85%"}, {"frequency_cm-1": 274, "symmetry": "E (⊥ c)", "relative_intensity": 12, "raman_active": true, "kinetic_energy": "O 84%"}, {"frequency_cm-1": 287, "symmetry": "E (⊥ c)", "relative_intensity": 6, "raman_active": true, "kinetic_energy": "O 96%"}, {"frequency_cm-1": 290, "symmetry": "A1", "relative_intensity": null, "raman_active": true, "kinetic_energy": "O 87%"}, {"frequency_cm-1": 292, "symmetry": "B1", "relative_intensity": null, "raman_active": true, "kinetic_energy": "O 84%"}, {"frequency_cm-1": 307, "symmetry": "A2", "relative_intensity": null, "raman_active": false, "kinetic_energy": "O 97%"}, {"frequency_cm-1": 325, "symmetry": "E (⊥ c)", "relative_intensity": 7, "raman_active": true, "kinetic_energy": "O 92%"}, {"frequency_cm-1": 334, "symmetry": "A1", "relative_intensity": null, "raman_active": true, "kinetic_energy": "O 85%"}, {"frequency_cm-1": 360, "symmetry": "A1", "relative_intensity": null, "raman_active": true, "kinetic_energy": "O 94%"}, {"frequency_cm-1": 368, "symmetry": "B2 (∥ c)", "relative_intensity": 15, "raman_active": true, "kinetic_energy": "O 69%"}, {"frequency_cm-1": 385, "symmetry": "E (⊥ c)", "relative_intensity": 31, "raman_active": true, "kinetic_energy": "O 83%"}, {"frequency_cm-1": 400, "symmetry": "B1", "relative_intensity": null, "raman_active": true, "kinetic_energy": "O 87%"}, {"frequency_cm-1": 402, "symmetry": "E (⊥ c)", "relative_intensity": 2, "raman_active": true, "kinetic_energy": "O 71%, Si 21%"}, {"frequency_cm-1": 423, "symmetry": "E (⊥ c)", "relative_intensity": 7, "raman_active": true, "kinetic_energy": "O 68%, Be 28%", "motion": "stretches Be–O"}, {"frequency_cm-1": 433, "symmetry": "B2 (∥ c)", "relative_intensity": 0, "raman_active": true, "kinetic_energy": "O 93%"}, {"frequency_cm-1": 455, "symmetry": "A2", "relative_intensity": null, "raman_active": false, "kinetic_energy": "O 100%"}, {"frequency_cm-1": 461, "symmetry": "B2 (∥ c)", "relative_intensity": 0, "raman_active": true, "kinetic_energy": "O 82%, Be 16%"}, {"frequency_cm-1": 476, "symmetry": "E (⊥ c)", "relative_intensity": 21, "raman_active": true, "kinetic_energy": "O 79%"}, {"frequency_cm-1": 477, "symmetry": "A1", "relative_intensity": null, "raman_active": true, "kinetic_energy": "O 99%"}, {"frequency_cm-1": 515, "symmetry": "B1", "relative_intensity": null, "raman_active": true, "kinetic_energy": "O 65%, Be 29%"}, {"frequency_cm-1": 536, "symmetry": "E (⊥ c)", "relative_intensity": 69, "raman_active": true, "kinetic_energy": "Be 51%, O 44%"}, {"frequency_cm-1": 548, "symmetry": "B2 (∥ c)", "relative_intensity": 2, "raman_active": true, "kinetic_energy": "O 81%, Si 19%"}, {"frequency_cm-1": 553, "symmetry": "E (⊥ c)", "relative_intensity": 16, "raman_active": true, "kinetic_energy": "O 73%, Si 16%"}, {"frequency_cm-1": 567, "symmetry": "B1", "relative_intensity": null, "raman_active": true, "kinetic_energy": "Be 50%, O 37%", "motion": "stretches Be–O"}, {"frequency_cm-1": 588, "symmetry": "A2", "relative_intensity": null, "raman_active": false, "kinetic_energy": "Be 78%, O 20%", "motion": "stretches Be–O"}, {"frequency_cm-1": 621, "symmetry": "A1", "relative_intensity": null, "raman_active": true, "kinetic_energy": "O 90%"}, {"frequency_cm-1": 628, "symmetry": "B2 (∥ c)", "relative_intensity": 2, "raman_active": true, "kinetic_energy": "O 95%"}, {"frequency_cm-1": 644, "symmetry": "E (⊥ c)", "relative_intensity": 14, "raman_active": true, "kinetic_energy": "O 57%, Be 39%"}, {"frequency_cm-1": 734, "symmetry": "A1", "relative_intensity": null, "raman_active": true, "kinetic_energy": "Be 79%, O 21%", "motion": "stretches Be–O"}, {"frequency_cm-1": 755, "symmetry": "B2 (∥ c)", "relative_intensity": 24, "raman_active": true, "kinetic_energy": "Be 75%, O 24%", "motion": "stretches Be–O"}, {"frequency_cm-1": 764, "symmetry": "E (⊥ c)", "relative_intensity": 13, "raman_active": true, "kinetic_energy": "Be 49%, O 48%", "motion": "stretches Be–O"}, {"frequency_cm-1": 859, "symmetry": "A1", "relative_intensity": null, "raman_active": true, "kinetic_energy": "O 71%, Be 29%", "motion": "stretches Be–O and Si–O"}, {"frequency_cm-1": 870, "symmetry": "A2", "relative_intensity": null, "raman_active": false, "kinetic_energy": "O 92%", "motion": "stretches Si–O"}, {"frequency_cm-1": 877, "symmetry": "B1", "relative_intensity": null, "raman_active": true, "kinetic_energy": "O 59%, Si 41%", "motion": "stretches Si–O"}, {"frequency_cm-1": 884, "symmetry": "B2 (∥ c)", "relative_intensity": 6, "raman_active": true, "kinetic_energy": "Be 62%, O 28%", "motion": "stretches Be–O"}, {"frequency_cm-1": 898, "symmetry": "E (⊥ c)", "relative_intensity": 83, "raman_active": true, "kinetic_energy": "O 54%, Si 41%", "motion": "stretches Si–O"}, {"frequency_cm-1": 902, "symmetry": "E (⊥ c)", "relative_intensity": 5, "raman_active": true, "kinetic_energy": "Be 42%, O 42%, Si 16%", "motion": "stretches Be–O"}, {"frequency_cm-1": 903, "symmetry": "A1", "relative_intensity": null, "raman_active": true, "kinetic_energy": "Be 59%, O 40%", "motion": "stretches Be–O"}, {"frequency_cm-1": 937, "symmetry": "B2 (∥ c)", "relative_intensity": 100, "raman_active": true, "kinetic_energy": "O 46%, Be 28%, Si 26%", "motion": "stretches Si–O"}, {"frequency_cm-1": 993, "symmetry": "E (⊥ c)", "relative_intensity": 6, "raman_active": true, "kinetic_energy": "O 56%, Si 23%, Be 21%", "motion": "stretches Si–O and Be–O"}]}, "ground_state": {"method": "r²SCAN", "program": "our DFT code", "energy_above_hull_meV_per_atom": 0, "magnetic_order_without_4f_moments": "none"}, "notes_on_the_results": {"notes": ["The second strongest line, at 898 cm⁻¹, is 83% as strong as the strongest, so a small error could make them change places.", "The Born charges, as means over directions and each element's atoms, are 3.83 for Nd, 1.85 for Be, 3.40 for Si and −2.11 for O. A line's dipole needn't follow from the mean Born charges, since their principal values run from −2.56 to −1.66 for O."]}, "run_times": {"this_property": ["Our DFT code, r²SCAN DFPT Γ-point phonons, permittivity and Born charges with their ground state (24 atoms, 45 k-points, 96-point k-mesh for the field's response in a reduced basis): 6.6 min on 16 vCPUs (Intel Xeon)."]}}